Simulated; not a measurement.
{"formula": "Sr2MgReO6", "space_group": "C2/m", "property": "surface energy and work function", "of": {"face": "(3 1 -1)", "termination": "O, with O at 0.23 Å beneath it as cut"}, "method": {"name": "r²SCAN on a slab", "program": "dft", "known_error": "In our r²SCAN tests on four faces of Fe and Ni, work functions were 0.25 to 1.0 eV too low, and Fe's mean surface energy matched measurement; other magnets' are untested."}, "notes": ["The slab was started in the crystal's magnetic order, and no other was tried at the face.", "The surface stress is rough: in our test on one face of a metal, it went from 0.8 to 1.9 N/m with the mesh and the thickness.", "The moments are sizes, for each element's outermost atoms, however deep those lie. Each is within a sphere whose radius is about 0.4 of its atom's shortest bond, so a change in that bond at the face changes the value by that alone.", "The cut isn't flat, but goes round some atoms.", "The cut breaks 27.3 Sr–O (2.67 to 3.02 Å) and 9.1 Mg–O (2.05 Å) bonds per nm², for the two new faces together.", "The slab is bare and stoichiometric. A learned potential (PET-OMat) chose its cut and starting positions, from which r²SCAN relaxed it. A reconstruction may have been missed, and no other thickness was tried.", "The values leave out spin–orbit coupling.", "The remaining notes are on the crystal's structure and ground state.", "Without a U, r²SCAN can turn an insulating oxide or halide with moments into a metal.", "The magnetic orders were compared without spin–orbit coupling, which is strong on Re, and can change which is lowest.", "r²SCAN can give a metal moments that are too large, or that the real one lacks, and can choose the wrong order."], "structure": {"cell": {"a": 9.651, "b": 5.559, "c": 5.601, "beta": 125.41}, "sites": [["Sr", "4i", 0.2499, 0, 0.749], ["Mg", "2a", 0, 0, 0], ["Re", "2d", 0, 0.5, 0.5], ["O", "4i", 0.2586, 0, 0.2182], ["O", "8j", 0.0206, 0.2582, 0.2795]], "relaxed_in": "r²SCAN", "starting_structure": "a measured one from the Crystallography Open Database", "slab": {"atoms": 160, "thickness_A": 11.1, "surface_cell": {"a": 5.57, "b": 31.57, "gamma": 89.7}}}, "values": {"surface_energy_J_per_m2": 1.15, "work_function_eV": 3.76, "tensile_surface_stress_averaged_over_directions_N_per_m": 0.1, "outer_atoms_move_out_from_slab_middle_A": {"O": -0.17}, "moment_within_spheres_of_topmost_atoms_μB": {"Re": 0.26}, "their_moment_within_spheres_in_the_crystal_μB": {"Re": 0.47}}, "ground_state": {"method": "r²SCAN", "program": "dft", "energy_above_hull_meV_per_atom": 0, "magnetic_order": "ferromagnetic"}, "notes_on_the_results": {"notes": ["The remaining notes are on the crystal's structure and ground state.", "The crystal's relaxation began in space group I4/mmm with 10 atoms in the primitive cell, and didn't keep that symmetry.", "The ground state's Fermi level lies about 0.5 eV above a gap of about 1.9 eV, with 1 electron between them for every 10 atoms."]}, "run_times": {"this_property": ["The learned potential PET-OMat, first guess at the structure, which DFT may not use (40 atoms): 12 s on 4 vCPUs (Intel Xeon).", "The learned potential PET-OMat, screening and relaxations of candidate slabs, 5 runs: from 11 s (at most 96 atoms) to 11 min (at most 172 atoms, 9 faces) on 16 vCPUs (AMD EPYC), summing to 28 min.", "r²SCAN relaxation in a fixed cell, 5 runs (spin-polarised, cell with vacuum): from 3.1 min (40 atoms, 49 k-points, 6 steps) to 14 min (120 atoms, 14 k-points, 15 steps) on 16 vCPUs, summing to 41 min.", "r²SCAN single point, 9 runs (spin-polarised): from 2.4 min (40 atoms, 400 k-points) to 7.0 min (160 atoms, 20 k-points, cell with vacuum) on 16 vCPUs (AMD EPYC), summing to 38 min.", "Together these used 28 vCPU-hours.", "These runs were for 5 cuts of its faces together."]}}